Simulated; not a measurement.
{"formula": "YVB4", "space_group": "P6/mmm", "property": "orbital make-up of the electronic states", "method": {"name": "r²SCAN, with Löwdin's projections of the states", "program": "our DFT code", "known_error": "In our tests on 61 crystals, our DFT code and VASP agreed within 0.05 eV on a centre and 1 point on a share nine times in ten, but another choice of orbitals often changes a share by 10 to 60% of itself, and typically moves a centre by 0.1 eV, or by 0.3 for an early metal's d and 0.7 for a metal's p."}, "notes": ["Our DFT code projects the states on free atoms' orbitals, made orthogonal by Löwdin's method, and our own script averages over energy, so counts and shares are approximate.", "A shell's centre is the mean energy of the middle 80% of its filled states, over all its element's atoms, and its marks are the means around their 10% and 90% points. Its count includes its share of the bonds, so a formally empty shell has one too.", "Energies are from the Fermi level, and states are counted down to −17 eV. A shell may have gaps between its marks, so its centre is a mean and needn't be a level. Weight in a distant band can pull a mark far out, and the centre too.", "Densities of states are of both spins, and are converged to about 5%, except beside narrow peaks and in dips. Those at the Fermi level are averaged over about 0.1 eV, so beside a steep edge they take in its tail.", "The rest of the states lies in shells that aren't named, such as most elements' outer s, or in no orbital, as between the atoms. Most metals' empty p shells aren't projected on, so their neighbours' counts and shares take in part of that weight.", "The d shell of Y is wide enough to take in part of the neighbours' states, so its weight in the filled states and at the Fermi level can be too high."], "caution": "The crystal's structure or ground state is in some doubt; see the notes after the results.", "values": {"filled_shells": {"Y 4d": {"electrons_per_atom": 2.2, "centre_eV": -3.03, "lower_mark_eV": -9.4, "upper_mark_eV": -0.7}, "V 3d": {"electrons_per_atom": 3.8, "centre_eV": -3.07, "lower_mark_eV": -7.4, "upper_mark_eV": -0.7}, "B 2p": {"electrons_per_atom": 2.5, "centre_eV": -4.79, "lower_mark_eV": -9.5, "upper_mark_eV": -2.1}}, "states_at_the_fermi_level_per_eV_per_atom": 0.21, "mean_states_per_eV_per_atom_in_ranges_from_the_fermi_level": {"−1.5 to 0 eV": 0.26, "−0.3 to 0 eV": 0.15, "0 to 0.3 eV": 0.24, "0 to 1.5 eV": 0.51}, "shares_at_the_fermi_level_percent": {"V 3d": 56, "B 2p": 22, "Y 4d": 19, "the rest": 4}, "states_at_the_fermi_level_per_eV_per_atom_of_its_element": {"Y 4d": 0.24, "V 3d": 0.71, "B 2p": 0.071}}, "structure": {"cell": {"a": 3.086, "c": 7.023}, "sites": [["Y", "1a", 0, 0, 0], ["V", "1b", 0, 0, 0.5], ["B", "4h", "1/3", "2/3", 0.2859]], "relaxed_in": "r²SCAN", "starting_structure": "a calculated one from the Open Quantum Materials Database"}, "ground_state": {"method": "r²SCAN", "program": "our DFT code", "energy_above_hull_meV_per_atom": 58, "magnetic_order": "none"}, "notes_on_the_results": {"notes": ["Within 1.5 eV of the Fermi level the density of states, per eV and atom and averaged over about 0.1 eV, is highest (0.89) at +1.25 eV. Within 1.5 eV of the Fermi level it is lowest (0.12) at −0.30 eV.", "The remaining notes are on the crystal's structure and ground state.", "The crystal lies 58 meV per atom above another structure of this formula, one from the Materials Project in space group Pbam."]}, "run_times": {"this_property": ["Our DFT code, r²SCAN single point with density of states (6 atoms, 845 k-points, 5,760-point k-mesh for the density of states): 12 s on 4 vCPUs (AMD EPYC)."]}}